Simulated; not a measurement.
{"formula": "YNiSi3", "space_group": "Cmmm", "property": "relaxed structure and ground state", "method": {"name": "HSEsol", "program": "dft", "in_general": "The crystal is relaxed with density functional theory in a plane-wave PAW code, using HSEsol, a hybrid of PBEsol with a quarter of exact exchange at short range, with spin. DFT starts from a learned potential's guess (PET-MAD or PET-OMat) where that lies near the starting structure, and from the starting structure too where the guess goes far. A few collinear magnetic orders are tried wherever a moment survives, and the relaxation keeps the starting symmetry unless such an order lowers it. All this is at 0 K, for perfectly ordered crystals, without zero-point energy, spin–orbit coupling, a Hubbard U or long-range dispersion forces. Here r²SCAN relaxes each crystal first and searches its magnetic orders. HSEsol then relaxes it again on a coarser k-mesh, and its energy is corrected to the usual mesh by the change that r²SCAN shows between the two. In HSE06, where we tested it, that leaves an error of about 2 meV per atom in an insulator, and up to 20 in a metal. Where both functionals give a crystal no moments and a gap of over 0.15 eV, and r²SCAN shows that the coarser mesh displaces its structure, that is corrected in the same way.", "caveats": ["Elemental Ni's magnetic order and energy are in doubt, since its d orbitals have several states. In our tests in HSE06, a ferromagnet of lower symmetry lay 0.05 eV per atom below the cubic one that was compared.", "HSEsol keeps HSE06's screening length, which HSE06's authors chose partly by its agreement with 13 solids' measured band gaps."]}, "notes": ["HSEsol began from r²SCAN's result, and ran on a coarser k-mesh. Its energy is corrected to the usual mesh by the change that r²SCAN shows between the two, which in a metal leaves it uncertain by 5 to 20 meV per atom.", "Elemental Ni's magnetic order and energy are in doubt, since its d orbitals have several states. In our tests in HSE06, a ferromagnet of lower symmetry lay 0.05 eV per atom below the cubic one that was compared."], "values": {"volume_Å3_per_atom": 15.79, "density_g_per_cm3": 4.88, "formation_energy_eV_per_atom": -0.8, "band_gap_eV": 0.0, "magnetic_order": "none"}, "structure": {"cell": {"a": 3.885, "b": 20.793, "c": 3.908}, "sites": [["Y", "4i", 0, 0.1689, 0], ["Ni", "4j", 0, 0.3903, 0.5], ["Si", "4i", 0, 0.4438, 0], ["Si", "4j", 0, 0.0563, 0.5], ["Si", "4j", 0, 0.2825, 0.5]], "relaxed_in": "HSEsol", "starting_structure": "a calculated one from the Materials Project", "before_relaxation": {"space_group": "Cmmm", "cell": {"a": 3.916, "b": 20.938, "c": 3.96}, "sites": [["Y", "4i", 0, 0.1688, 0], ["Ni", "4j", 0, 0.3902, 0.5], ["Si", "4i", 0, 0.4438, 0], ["Si", "4j", 0, 0.0562, 0.5], ["Si", "4j", 0, 0.2825, 0.5]]}}, "notes_on_the_results": {"notes": ["Relaxed YNiSi₃: space group Cmmm, 10 atoms in the primitive cell, 15.79 Å³ per atom, 4.88 g/cm³", "Neighbours: Y has 10 Si at 2.94 to 3.07 Å and 4 Ni at 3.02 Å. Ni has 5 Si (3 at 2.24 and 2 at 2.25 Å) and 4 Y at 3.02 Å. Si1 has 2 Ni at 2.25 Å, 1 Si at 2.34 Å and 2 Y at 3.04 Å [4 more Si at 2.76 Å]. Si2 has 2 Ni at 2.24 Å, 1 Si at 2.34 Å and 2 Y at 3.05 Å [4 more Si at 2.76 Å]. Si3 has 1 Ni at 2.24 Å, 2 Si at 2.37 Å and 6 Y (4 at 2.94 and 2 at 3.07 Å). The shortest Y–Y distance is 3.89 Å and Ni–Ni 3.89 Å.", "Formation energy: −0.800 eV per atom, from hcp Y (space group P6_3/mmc, ferromagnetic in the lowest state that our search found in HSEsol, unlike the real metal), ferromagnetic fcc Ni (space group Fm-3m) and Si (space group Fd-3m).", "Magnetism: no moments. No lower state with moments came from a search in r²SCAN, or from a start with high spins in HSEsol.", "r²SCAN had relaxed the crystal to 16.25 Å³ per atom.", "Band gap (HSEsol): none, so it is a metal."]}, "run_times": {"this_calculation": ["r²SCAN single point, 7 runs (10 atoms): from 8 s (243 k-points, spin-polarised, light settings) to 19 s (640 k-points) on 4 vCPUs, summing to 85 s.", "r²SCAN relaxation, 2 runs (10 atoms): 15 s (240 k-points, 6 steps) and 34 s (560 k-points, 4 steps) on 4 vCPUs (Intel Xeon).", "HSEsol single point, 3 runs (10 atoms, 100 k-points): from 61 s to 4.2 min (spin-polarised) on 16 vCPUs (AMD EPYC), summing to 6.7 min.", "HSEsol relaxation (10 atoms, 100 k-points, 6 steps): 2.6 min on 16 vCPUs (AMD EPYC).", "Together these used 2.6 vCPU-hours."]}}